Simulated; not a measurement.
{"formula": "Mg5CdS6", "space_group": "C2/m", "property": "point defect", "of": {"defect": "Al on Mg's site", "site": ["Mg", "2a", 0, 0, 0]}, "method": {"name": "DD-RSH-CAM supercell at one k-point, with the atoms held where r²SCAN left them after a search in PBEsol, and corrected for its size", "program": "VASP 6.6.1, with our DFT code for the band gap and the permittivities, and pydefect 0.10.1 for the correction", "known_error": "Seventeen donors' levels were 0.19 eV from measured ones on average, but the six deeper than 0.1 eV were 0.4 off and the worst 1.7."}, "notes": ["Charges from +1 to −1 were calculated, in a supercell of 48 atoms whose images lie 9.8 Å apart. There, at one mean-value k-point, away from Γ, VASP relaxed twelve defect structures with PBEsol, and then, with r²SCAN, the best at each charge that the defect held. A relaxation stops, often at its first step in the second functional, once it is predicted to gain under 4 meV more in the first or 8 meV in the second, and that gain is counted. One that runs out of steps may have up to 50 meV left. The size correction (after Kumagai and Oba) uses a static permittivity of 16.6 to 16.9 by axis. Of three sites it is on the one that is lowest at a charge of +1, by 0.01 and 0.07 eV in PBEsol. Its other charges were started only there, and on another site its levels may differ.", "The remaining notes are on the crystal's structure and ground state.", "The gap in r²SCAN is typically 20 to 30% too narrow, by our tests."], "caution": "Some of these results are doubtful; see the notes after them.", "values": {"stable_charges": null, "transition_levels": null}, "structure": {"cell": {"a": 6.436, "b": 11.143, "c": 6.434, "beta": 109.52}, "sites": [["Mg", "2a", 0, 0, 0], ["Mg", "4g", 0, 0.3349, 0], ["Mg", "4h", 0, 0.1674, 0.5], ["Cd", "2d", 0, 0.5, 0.5], ["S", "4i", 0.244, 0, 0.7561], ["S", "8j", 0.2448, 0.1704, 0.2466]], "relaxed_in": "r²SCAN", "starting_structure": "a calculated one from the Alexandria database"}, "ground_state": {"method": "r²SCAN", "program": "our DFT code", "energy_above_hull_meV_per_atom": 26, "magnetic_order": "none"}, "notes_on_the_results": {"notes": ["VASP then ran DD-RSH-CAM on three of the defect's structures and on the perfect cell, with the atoms held. Those are the states that were stable in r²SCAN or might become so, and the hybrid hasn't tested any other charge. The valence-band top is the perfect cell's highest level, moved by r²SCAN's step from its k-point to the true top, and the gap of 3.7 eV is DD-RSH-CAM's by our DFT code. DD-RSH-CAM's share of exact exchange falls from 100% at short range to 19% at long range, which is the inverse of the crystal's electronic permittivity, and is half way between at 0.4 Å.", "Its levels in DD-RSH-CAM aren't settled, since at a charge of 0 a carrier has a wide orbital, which in so small a cell gains up to 0.4 eV too much by exchange with itself.", "Counting from the valence-band top, the study from r²SCAN's energies, in HSE06's gap of 3.1 eV, has (+1/0) shallow, about 0.018 eV from the conduction-band bottom by a hydrogen-like model.", "These further numbers aren't settled. By DD-RSH-CAM's own states, at +1, 0 and −1, (+1/0) lies 0.38 eV below the conduction-band bottom, and (0/−1) lies 0.34 eV below the conduction-band bottom. The energy of so spread an electron depends on the cell. At its one k-point, the perfect crystal's lowest empty level lies 0.53 eV above the conduction-band bottom, and the electron gains up to 0.36 eV by exchange with itself."]}, "run_times": {"this_property": ["Our DFT code, r²SCAN DFPT permittivity and Born charges with their ground state (12 atoms, 80 k-points, further k-points of its own for the field's response): 27 s on 16 vCPUs (AMD EPYC).", "Our DFT code, RPA@r²SCAN dielectric matrix at one q-point with its ground state (12 atoms, 3 k-points, 907 empty bands, 150 eV screening cutoff): 17 s on 16 vCPUs (Intel Xeon).", "Our DFT code, DD-RSH-CAM single point (12 atoms, 36 k-points): 28 s on 16 vCPUs (AMD EPYC).", "Our DFT code, DD-RSH-CAM's screened stand-in single point with band energies (12 atoms, 36 k-points, bands at 3 k-points): 78 s on 16 vCPUs (AMD EPYC).", "Our DFT code, r²SCAN single point (12 atoms, 36 k-points): 10 s on 4 vCPUs (AMD EPYC).", "Our DFT code, HSE06 single point with band energies (12 atoms, 36 k-points, bands at 3 k-points): 44 s on 16 vCPUs (AMD EPYC).", "Our DFT code, r²SCAN single point with band energies (12 atoms, 100 k-points, bands at 4 k-points): 17 s on 4 vCPUs (AMD EPYC).", "Our DFT code, r²SCAN DFPT Γ-point phonons, permittivity and Born charges with their ground state (12 atoms, 80 k-points, further k-points of its own for the field's response): 46 s on 16 vCPUs (AMD EPYC).", "pydefect, finite-size charge corrections, 14 runs: 2 to 3 s each on 4 vCPUs (AMD EPYC), summing to 35 s.", "Its runs, timed or not, include those on the perfect crystal, and the semilocal search for the defect's structures."]}}